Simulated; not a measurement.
{"formula": "Ti5TaIn2", "space_group": "I4/mmm", "property": "altermagnetism and spin splitting", "method": {"name": "r²SCAN", "program": "dft", "known_error": "Its classing of a given order agreed with a second analysis for all 137 antiferromagnets in our tests, so it is as sure as the calculated order and structure."}, "notes": ["The values leave out spin–orbit coupling.", "The remaining notes are on the crystal's structure and ground state.", "r²SCAN can give a metal moments that are too large, or that the real one lacks, and can choose the wrong order."], "values": {"is_altermagnet": false, "largest_spin_moment_within_a_sphere_μB": 1.05}, "structure": {"cell": {"a": 4.74, "c": 13.028}, "sites": [["Ti", "2a", 0, 0, 0], ["Ti", "8g", 0, 0.5, 0.1155], ["Ta", "2b", 0, 0, 0.5], ["In", "4e", 0, 0, 0.2504]], "relaxed_in": "r²SCAN", "starting_structure": "a calculated one from the Alexandria database"}, "ground_state": {"method": "r²SCAN", "program": "dft", "energy_above_hull_meV_per_atom": 20, "magnetic_order": "antiferromagnetic"}, "notes_on_the_results": {"notes": ["In the calculated order, spins are parallel out to 6.70 Å, and opposed in all of the Ti1–Ti1 pairs at 7.33 Å and in none at 9.48 Å. That leaves out the Ti atoms with smaller moments. An element's sites are numbered as they come in the structure. The real crystal's pattern can be another.", "It isn't an altermagnet, since a translation takes one spin's atoms to the other's, which makes the two spins' bands the same at every k-point. None of the orders that were searched is one."]}}